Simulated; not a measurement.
{"formula": "C8H13NO5S", "space_group": "Cmc2_1", "property": "band gap", "method": {"name": "HSE06, without phonons or spin–orbit coupling, but for the values that name the coupling", "program": "dft", "known_error": "In our tests on crystals of molecules or rare-gas atoms, HSE06's gap was 2 to 4.6 eV narrower than our G₀W₀'s and 3.8 narrower than one measured band gap, though 0.3 above one edge of absorption."}, "notes": ["HSE06's band edges were sought on its k-mesh, at points where the ground state's bands lie at or near their edges, and where its own levels pointed to a narrower gap. So a place that symmetry doesn't fix is usually taken from those bands, and is only rough.", "Coordinates of k are in the reciprocal axes of the conventional cell."], "values": {"band_gap_eV": 4.88, "gap_type": "indirect", "valence_top_at": "zone-boundary point k = (0.5, 0.5, 0)", "conduction_bottom_at": "zone-boundary point k = (1, 0, 0)", "least_direct_gap_eV": 4.96, "least_direct_gap_at": "near k = (1, 0.39, 0)", "band_gap_with_spin_orbit_eV": 4.88}, "structure": {"cell": {"a": 19.293, "b": 8.072, "c": 6.377}, "sites": [["C", "8b", 0.0619, 0.2104, 0], ["C", "8b", 0.0704, 0.332, 0.1818], ["C", "8b", 0.1251, 0.2193, 0.8611], ["C", "8b", 0.2435, 0.1541, 0.8396], ["H", "4a", 0, 0.1813, 0.7452], ["H", "8b", 0.0606, 0.0842, 0.0651], ["H", "8b", 0.0705, 0.4613, 0.1312], ["H", "8b", 0.1165, 0.3048, 0.2744], ["H", "8b", 0.218, 0.4065, 0.4375], ["H", "8b", 0.2371, 0.0906, 0.69], ["H", "8b", 0.2412, 0.2178, 0.3113], ["O", "4a", 0, 0.1285, 0.4265], ["O", "8b", 0.1283, 0.2818, 0.6889], ["O", "8b", 0.1797, 0.1479, 0.9559], ["N", "4a", 0, 0.2496, 0.8799], ["S", "4a", 0, 0.3088, 0.368]], "relaxed_in": "r²SCAN+rVV10", "starting_structure": "a measured one from the Crystallography Open Database"}, "ground_state": {"method": "r²SCAN+rVV10", "program": "dft", "energy_above_hull_meV_per_atom": 234, "band_gap_eV": 3.72, "magnetic_order": "none"}, "notes_on_the_results": {"notes": ["Spin–orbit coupling doesn't change the gap in r²SCAN on this structure, and so is taken not to change HSE06's.", "The remaining notes are on the crystal's structure and ground state.", "Its volume ends 7% smaller than in the measured structure from which it began. The calculation leaves out thermal and zero-point expansion."]}, "run_times": {"this_property": ["HSE06 single point with band energies (56 atoms, 15 k-points, bands at 6 k-points): 23 s on 16 vCPUs (AMD EPYC).", "r²SCAN single point (56 atoms, 24 k-points): 35 s on 4 vCPUs (Intel Xeon).", "r²SCAN single point (56 atoms, 80 k-points): 12 s on 16 vCPUs (AMD EPYC).", "r²SCAN single point with band energies, 3 runs (56 atoms, 24 k-points): from 8 s (bands at 17 k-points) to 37 s (bands at 47 k-points) on 16 vCPUs, summing to 55 s.", "r²SCAN+SOC single point with band energies (56 atoms, 24 k-points, with a search for the band edges over many further k-points): 87 s on 16 vCPUs (AMD EPYC).", "Together these used 50 vCPU-minutes.", "Of these, the runs added for a study of the band edges with spin–orbit coupling (methods run: r²SCAN, r²SCAN+SOC) used 43 vCPU-minutes.", "A calculation may also rest on runs that weren't added for it."]}}